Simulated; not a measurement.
{"formula": "Cs2NaBiCl6", "space_group": "Fm-3m", "property": "large polarons", "method": {"name": "r²SCAN+rVV10, by Fröhlich's model and Feynman's solution of it, from the band masses, the Born charges and the vibrations at Γ, with the response to a field in r²SCAN", "program": "dft", "known_error": "In our tests on six simple semiconductors and halides, the electrons' coupling lay within 20% of the value that follows from measurements in five (listed by Devreese, arXiv:cond-mat/0004497) and was half of it in CuCl (whose measured phonon we took from memory), and holes, edges of d or f bands and compounds of Pb, Bi or Po weren't tested."}, "notes": ["Spin–orbit coupling is left out. Where an edge is made of the levels of Bi, other than s levels, it can change that carrier's mass severalfold, and the other values change with the mass.", "Masses are in electron masses, at the polar phonons' energy from each band edge, and α is the Fröhlich coupling. The model leaves out short-range forces, which can trap a carrier whatever its α.", "The remaining notes are on the crystal's structure and ground state.", "Without spin–orbit coupling, the gap in r²SCAN+rVV10 of a compound of Pb, Bi or Po can be far wider than the real one, as it is in PbTe and Bi₂Te₃.", "With spin–orbit coupling a gap in r²SCAN+rVV10 is usually too narrow, so it needn't be nearer the real one than the gap without."], "caution": "Some of these results are doubtful; see the notes after them.", "values": {"electron_frohlich_coupling": null, "electron_polaron_binding_meV": null, "electron_polaron_mass_m_e": null, "hole_frohlich_coupling": null, "hole_polaron_binding_meV": null, "hole_polaron_mass_m_e": null, "mean_longitudinal_polar_phonon_meV": null}, "structure": {"cell": {"a": 10.767}, "sites": [["Cs", "8c", 0.25, 0.25, 0.25], ["Na", "4a", 0, 0, 0], ["Bi", "4b", 0.5, 0.5, 0.5], ["Cl", "24e", 0.2502, 0, 0]], "relaxed_in": "r²SCAN+rVV10", "starting_structure": "a measured one from the Crystallography Open Database"}, "ground_state": {"method": "r²SCAN+rVV10", "program": "dft", "energy_above_hull_meV_per_atom": 0, "magnetic_order": "none"}, "notes_on_the_results": {"notes": ["A vibration at Γ is too near zero to tell whether the crystal would distort. It lies at 19i cm⁻¹, and its kinetic energy is 100% Cl.", "ε∞ is 2.97. What follows is for the undistorted crystal, and leaves out any vibration that stays imaginary with the long wave's own field. By the others, 1/ε∞ − 1/ε₀, as a mean over directions, is 0.223. The longitudinal polar modes that screen most lie between 7 and 34 meV. One mean stands for them only roughly. Of all this, only ε∞ counts as a value.", "Electrons, at L: the conductivity mass is 0.61, and α uses ⟨√m⟩² = 0.64. Summed over the polar modes, α is 4.77, and with a mean phonon of 21 meV the length √(ħ/2mω) is 17.0 Å. The polaron is bound by 106 meV, and its mass is 2.5. None of these numbers for the electrons counts as a value, since the crystal may distort.", "Holes, at W: the conductivity mass is 2.1, and α uses ⟨√m⟩² = 2.6. Summed over the polar modes, α is 9.66, and with a mean phonon of 21 meV the length √(ħ/2mω) is 8.4 Å. The polaron is bound by 265 meV, and its mass is 230. By direction and band, the masses run from about 1.7 to 15 or more, so one mass stands for them only roughly. The polaron's binding and mass are unsure, since so strongly coupled a carrier may well trap itself and hop, which a large polaron's model doesn't describe. None of these numbers for the holes counts as a value, since the crystal may distort, and since their band is so far from a parabola that the fitted conductivity mass may be far too light."]}, "run_times": {"this_property": ["r²SCAN+rVV10 finite-difference Γ-point phonons with their ground state (10 atoms, 3×3×3 k-mesh): 21 s on 16 vCPUs (AMD EPYC).", "r²SCAN DFPT permittivity and Born charges with their ground state (10 atoms, 3×3×3 k-mesh, further k-points of its own for the field's response): 26 s on 4 vCPUs (AMD EPYC).", "r²SCAN+rVV10 single point with band energies (10 atoms, 3×3×3 k-mesh, bands at 35 k-points): 14 s on 4 vCPUs (AMD EPYC).", "r²SCAN+rVV10 single point with band energies (10 atoms, 3×3×3 k-mesh, bands at 56 k-points): 6 s on 16 vCPUs (AMD EPYC).", "Together these used 9.9 vCPU-minutes."]}}